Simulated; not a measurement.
{"formula": "BaCdPuO5", "space_group": "C2/c", "property": "relaxed structure and formation energy", "method": {"name": "r²SCAN", "program": "dft", "known_error": "On compounds of Pa to Cm in our tests, with or without rVV10, it missed over 50 measured formation enthalpies by 0.07 to 0.08 eV per atom and 147 volumes by 2.2% on average."}, "notes": ["A learned potential took the relaxation's first steps, and DFT finished it. No distortion of lower symmetry was looked for, except any that an order of spins or orbitals brings, so the crystal may be unstable against one.", "The values with spin–orbit coupling rest on a further run, with no atom moved and the spins started along c. All the others leave it out. With Pa to Cm we haven't tested the coupling's effect on the formation energy against measurement, and it can differ much between functionals and between programs.", "The hull is built from a list of measured and predicted phases of these elements, in the same method. Most of those were relaxed by a learned potential and then loosely by DFT, which in a few left the potential's cell as it was.", "In our tests the cohesive energies of Th to Cm missed by up to 1 eV per atom.", "The density takes Pu's mass number as 244.", "A label such as O1 counts that element's sites, in the structure's order.", "The formation energy is relative to bcc Ba, hcp Cd, distorted δ-Pu (not its usual form, antiferromagnetic in r²SCAN, unlike the real metal) and O₂ molecules.", "Our list of phases has no other structure of this formula, so none was compared.", "A partly filled 5f shell has several states in r²SCAN, and a calculation can end in one that is up to 0.1 eV per atom above the lowest, with another gap and another ranking of the magnetic orders.", "The moments on plutonium are the spins alone, without the orbital moment, which opposes the spin and is usually as large or larger. The real moments on plutonium, and their order, may be quite different, or they may vanish.", "Plutonium has no stable isotope, so this crystal is radioactive.", "Its gap is called direct or indirect in the zone of the magnetic cell, which is twice as large as the crystal's primitive cell and folds its bands. r²SCAN puts the filled 5f levels of plutonium too high and the empty ones too low, so the real gap may be much wider than r²SCAN's, as it was by 1.5 to 2 eV in our tests of three dioxides.", "With spin–orbit coupling a gap in r²SCAN is usually too narrow, so it needn't be nearer the real one than the gap without.", "r²SCAN can choose the wrong magnetic order, or give one to a crystal that really has none."], "caution": "Some of these results are doubtful; see the notes after them.", "values": {"formation_energy_eV_per_atom": -2.488, "energy_above_hull_meV_per_atom": 95, "cohesive_energy_eV_per_atom": 5.06, "band_gap_eV": 0.95, "gap_is_direct": false, "least_direct_gap_eV": 1.0, "density_g_per_cm3": 6.75, "volume_Å3_per_atom": 17.65, "magnetic_order": "antiferromagnetic", "kind_of_order_is_decided_in_this_method": true, "net_moment_μB_per_formula_unit": 0.0, "formation_energy_with_spin_orbit_eV_per_atom": -2.546, "band_gap_with_spin_orbit_eV": 0.71, "dimensions_of_bonding": 3, "is_polar": false, "nearest_neighbours_Å": {"Pu–O": 1.95, "Cd–O": 2.13, "Ba–O": 2.71}, "neighbours": {"Ba": "7 O at 2.71 to 2.77 Å", "Cd": "4 O (2 at 2.13 and 2 at 2.22 Å) [CdO₄, with angles of 88, 107, 112 and 125°]", "Pu": "6 O (2 at 1.95, 2 at 2.11 and 2 at 2.14 Å) [PuO₆ octahedron, angles 85 to 95°]", "O1": "2 Pu at 2.14 Å (153° apart) and 1 Ba at 2.71 Å", "O2": "1 Pu at 1.95 Å, 1 Cd at 2.22 Å and 1 Ba at 2.77 Å", "O3": "1 Pu at 2.11 Å, 1 Cd at 2.13 Å and 2 Ba at 2.74 and 2.75 Å"}, "shortest_distances_of_other_pairs_Å": {"Cd–Pu": 3.63, "Ba–Pu": 3.83, "Ba–Cd": 3.9}, "lowest_mixture_of_other_formulas": [{"formula": "BaPuO4", "space_group": "Pbcm", "share_of_atoms": 0.75, "formation_energy_eV_per_atom": -3.025, "structure_is_by_analogy": true}, {"formula": "CdO", "space_group": "Fm-3m", "share_of_atoms": 0.25, "formation_energy_eV_per_atom": -1.257, "structure_is_from": "the Materials Project"}], "energy_above_that_mixture_meV_per_atom": 95}, "structure": {"cell": {"a": 7.645, "b": 10.089, "c": 8.218, "beta": 116.98}, "sites": [["Ba", "4e", 0, 0.0685, 0.25], ["Cd", "4e", 0, 0.455, 0.25], ["Pu", "4c", 0.25, 0.25, 0], ["O", "4e", 0, 0.7997, 0.25], ["O", "8f", 0.0754, 0.297, 0.1053], ["O", "8f", 0.2326, 0.0519, 0.0757]], "relaxed_in": "r²SCAN", "before_relaxation": {"source": "a calculated one from the Alexandria database", "space_group": "C2/c", "cell": {"a": 7.762, "b": 10.235, "c": 8.281, "beta": 117.46}, "sites": [["Ba", "4e", 0, 0.069, 0.25], ["Cd", "4e", 0, 0.4526, 0.25], ["Pu", "4c", 0.25, 0.25, 0], ["O", "4e", 0, 0.7964, 0.25], ["O", "8f", 0.0767, 0.2956, 0.1072], ["O", "8f", 0.2338, 0.0532, 0.0733]]}}, "notes_on_the_results": {"notes": ["Through its 7 O, Ba shares edges with 2 Ba, 1 Cd and 4 Pu, and corners with 4 Cd. Through its 4 O, Cd shares an edge with 1 Ba, and corners with 4 Ba and 4 Pu. Through its 6 O, Pu shares edges with 4 Ba, and corners with 4 Cd and 2 Pu (Pu–O–Pu 153°).", "Its band edges weren't searched for again with spin–orbit coupling, so its gap with that may be too wide."]}, "run_times": {"relaxation_and_ground_state": ["The learned potential PET-OMat, first guess at the structure, which DFT may not use (16 atoms): 14 s on 4 vCPUs (Intel Xeon).", "r²SCAN single point, 6 runs (16 atoms): from 12 s (45 k-points, light settings) to 1.9 min (48 k-points, spin-polarised, light settings) on 4 vCPUs (Intel Xeon), summing to 4.6 min.", "r²SCAN single point, 22 runs (spin-polarised): from 12 s (16 atoms, 4×4×4 k-mesh, light settings) to 6.0 min (32 atoms, 90 k-points) on 16 vCPUs, summing to 34 min.", "r²SCAN relaxation (16 atoms, 84 k-points, spin-polarised, 7 steps): 3.0 min on 16 vCPUs (Intel Xeon).", "r²SCAN single point with band energies, 3 runs (32 atoms, spin-polarised): from 87 s (24 k-points, bands at 12 k-points) to 5.5 min (90 k-points, bands at 139 k-points) on 16 vCPUs (Intel Xeon), summing to 9.8 min.", "r²SCAN+SOC single point with band energies (32 atoms, 24 k-points, bands at 12 k-points): 23 min on 16 vCPUs (Intel Xeon).", "Together these used 19 vCPU-hours."]}}